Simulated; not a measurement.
{"material": "amorphous Co₇₀Hf₁₈Fe₁₂", "nominal_atomic_percent": {"Co": 70.0, "Fe": 12.0, "Hf": 18.0}, "how_its_cells_were_made": "The learned potential PET-OMat-S 1.0 cooled 4 melts of about 100 atoms (starting temperature 1800 to 2000 K) at 14 to 16 K/ps, with its pressure corrected to DFT's, to 45% of their starting temperature, and then to 300 K in a few ps. VASP, in r²SCAN at one k-point, with collinear spin from a ferromagnetic start, then relaxed each glass's atoms and volume at 0 K. So fast a quench leaves more disorder than a real glass has, and the composition may really crystallise or unmix.", "cell": "Number 3 of 4. One cell's values scatter about the glass's.", "atoms_in_the_cell": {"Co": 70, "Fe": 12, "Hf": 18}, "structure": {"method": "A learned potential's quench, relaxed in r²SCAN by VASP.", "cubic_cell_side_angstrom": 10.867, "positions_angstrom": {"Co": [[4.29, 1.18, 7.79], [2.62, 8.23, 7.28], [0.24, 9.04, 7.72], [0.32, 3.95, 3.56], [2.78, 4.31, 2.67], [9.29, 4.76, 10.38], [2.74, 6.95, 2.94], [10.55, 2.72, 7.53], [5.28, 10.18, 2.12], [9.73, 2.2, 2.74], [0.32, 10.55, 9.9], [6.87, 9.59, 4.25], [3.09, 4.77, 9.43], [1.35, 10.4, 1.83], [7.25, 4.87, 3.44], [1.08, 5.78, 4.57], [3.38, 3.08, 0.53], [10.42, 1.92, 9.71], [8.81, 2.58, 0.57], [4.89, 4.85, 0.23], [9.36, 4.58, 2.07], [8.16, 8.45, 0.38], [6.46, 2.77, 7.6], [3.43, 10.32, 6.42], [6.58, 2.86, 5.03], [10.28, 9.34, 0.99], [4.3, 1.61, 5.19], [7.33, 9.52, 8.36], [4.86, 8.11, 3.73], [1.69, 7.95, 1.05], [7.53, 2.73, 2.66], [6.25, 6.83, 0.16], [1.86, 1.1, 0.19], [6.45, 0.87, 8.96], [7.26, 7.22, 4.26], [10.46, 0.91, 0.99], [0.7, 5.88, 2.11], [8.51, 2.76, 6.49], [0.55, 7.31, 6.17], [5.29, 3.45, 2.11], [1.18, 1.88, 2.64], [0.7, 9.98, 5.71], [9.18, 9.85, 4.98], [8.29, 6.77, 9.56], [8.29, 2.64, 9.12], [3.06, 9.33, 2.73], [2.88, 5.74, 0.87], [1.14, 6.03, 10.29], [4.31, 7.94, 1.26], [6.61, 8.33, 2.14], [1.05, 8.28, 9.73], [6.31, 7.5, 8.58], [2.71, 8.6, 4.95], [4.12, 0.78, 10.19], [1.41, 3.98, 6.42], [9.44, 6.18, 4.05], [4.76, 9.8, 8.36], [0.7, 0.51, 7.69], [7.2, 4.51, 0.9], [8.03, 6.48, 1.78], [4.72, 3.78, 4.23], [4.72, 2.94, 9.36], [6.06, 1.13, 3.48], [2.15, 0.23, 4.28], [10.44, 10.78, 3.24], [4.46, 6.13, 7.5], [8.89, 8.42, 2.92], [0.32, 4.44, 8.85], [8.53, 0.18, 10.3], [8.71, 4.74, 7.97]], "Fe": [[3.08, 9.77, 0.27], [4.52, 10.31, 4.37], [8.3, 1.16, 4.58], [2.44, 3.02, 4.53], [8.93, 3.73, 4.46], [2.3, 1.5, 6.43], [9.44, 8.89, 9.36], [2.49, 10.26, 8.79], [1.93, 5.95, 7.73], [10.39, 6.64, 8.48], [10.17, 5.14, 6.21], [10.1, 6.93, 0.57]], "Hf": [[6.27, 1.91, 0.4], [9.12, 0.29, 7.63], [3.65, 1.31, 2.34], [0.5, 8.29, 3.56], [6.32, 4.94, 9.06], [8.07, 10.78, 2.03], [6.78, 5.3, 6.02], [0.71, 3.62, 0.68], [5.98, 9.61, 10.6], [4.14, 3.7, 6.9], [3.76, 7.4, 9.62], [2.12, 2.41, 8.93], [5.37, 8.23, 6.3], [10.83, 1.74, 5.17], [8.66, 7.85, 6.67], [6.34, 0.35, 6.33], [5.22, 5.94, 2.61], [3.46, 6.04, 5.23]]}}, "density": {"method": "The volume that VASP's r²SCAN gave after the learned potential's quench.", "known_error": "Against 31 measured amorphous metals it was 3% high on average, and its root-mean-square error in a change was 9%.", "g_per_cm3": 10.4}}